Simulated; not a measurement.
{"formula": "LaY2ScSe6", "space_group": "R3", "property": "lattice thermal conductivity", "of": {"temperature_K": 300}, "method": {"name": "the phonons' Boltzmann equation with three-phonon, four-phonon and isotope scattering, and wave-like tunnelling between branches, on forces from r²SCAN+rVV10", "program": "The DFT code, phono3py 4.13 and FourPhonon 1.3, with our own scripts for the force constants", "known_error": "In our test of r²SCAN near 300 K on 44 crystals that are bonded in three dimensions, it lay typically 13% above single crystals' measured values and 50% above polycrystals', and one in ten was off by a factor of 2."}, "notes": ["La and Y are ordered here on sites with like surroundings, over which a real sample may mix them at random. The conductivity is the ordered model's. Scattering by disorder is left out, so the disordered alloy's may be several times lower, above all where it mixes unlike masses.", "The conductivity is a mean over directions, for the perfect lattice as it is at 0 K, whether or not that survives to this temperature.", "The force constants were fitted to the forces in 142 randomly displaced supercells, with Born charges found by perturbation theory with r²SCAN.", "The strongest bonds set the cubic forces' share, which says little of a loosely held atom.", "The carriers' medians are weighted by the heat that each mode carries, and that of the free path needn't be the product of the other two. These medians follow whichever modes still carry the heat, so more scattering can raise them.", "Branches are counted from the lowest at each wavevector.", "The phonons' mesh has 1,089 wavevectors, and a listed mode's share of the heat is that of all its equivalent wavevectors together. The modes nearest Γ also stand for the longer waves that the mesh misses, so their shares, and those of the lowest frequencies, depend on the mesh.", "Tunnelling between branches is in the conductivity, and is left out of the shares of the heat and of the medians.", "An element's sites are numbered in the order in which the structure lists them.", "Wavevectors q are in the reciprocal axes of the conventional cell.", "The remaining notes are on the crystal's structure and ground state.", "The gap in r²SCAN+rVV10 is typically 20 to 30% too narrow, by our tests."], "values": {"conductivity_W_per_m_K": 1.6, "conductivity_by_axis_W_per_m_K": {"a": 1.5, "b": 1.5, "c": 1.9}, "isotopically_pure_conductivity_W_per_m_K": 1.7, "conductivity_in_100_nm_grains_W_per_m_K": 1.1, "conductivity_by_axis_within_one_100_nm_grain_W_per_m_K": {"a": 1.0, "b": 1.0, "c": 1.3}, "frequency_below_which_heat_is_carried_in_100_nm_grains_cm-1": {"50%": 37, "90%": 137}, "percent_of_heat_by_the_lowest_three_branches_in_100_nm_grains": 63, "lattice_thermal_diffusivity_mm2_per_s": 1.2, "isochoric_heat_capacity_MJ_per_m3_K": 1.4, "heat_carriers": {"median_free_path_nm": 46, "median_speed_km_per_s": 1.9, "median_lifetime_ps": 19, "percent_of_heat_capacity_that_carries_half_the_heat": 0.44}, "frequency_below_which_heat_is_carried_cm-1": {"50%": 28, "90%": 107}, "percent_of_heat_by_frequency_cm-1": {"0 to 20": 25, "20 to 40": 44, "40 to 60": 8, "60 to 80": 6, "80 to 100": 6, "100 to 120": 3, "120 to 140": 2, "140 to 160": 2, "over 160": 4}, "percent_of_heat_by_branch": {"1": 23, "2": 30, "3": 23, "4": 2, "5": 2, "6": 2, "7 to 30": 17}, "modes_that_carry_the_most_heat": [{"branch": 3, "at": "q = (1/11, 0, 0)", "equivalent_wavevectors": 6, "frequency_cm-1": 21, "speed_km_per_s": 4.2, "lifetime_ps": 61, "percent_of_heat": 9.7}, {"branch": 2, "at": "q = (1/11, 0, 0)", "equivalent_wavevectors": 6, "frequency_cm-1": 11, "speed_km_per_s": 2.3, "lifetime_ps": 99, "percent_of_heat": 4.8}, {"branch": 2, "at": "q = (0, 1/11, 1/3)", "equivalent_wavevectors": 6, "frequency_cm-1": 15, "speed_km_per_s": 2.1, "lifetime_ps": 85, "percent_of_heat": 3.5}, {"branch": 1, "at": "q = (1/11, 0, 0)", "equivalent_wavevectors": 6, "frequency_cm-1": 9, "speed_km_per_s": 1.9, "lifetime_ps": 100, "percent_of_heat": 3.3}, {"branch": 3, "at": "q = (0, 0, 1/3)", "equivalent_wavevectors": 2, "frequency_cm-1": 23, "speed_km_per_s": 3.8, "lifetime_ps": 48, "percent_of_heat": 2.9}, {"branch": 1, "at": "q = (1/11, 0, 1/3)", "equivalent_wavevectors": 6, "frequency_cm-1": 15, "speed_km_per_s": 1.9, "lifetime_ps": 80, "percent_of_heat": 2.6}, {"branch": 3, "at": "q = (1/11, 0, 1/3)", "equivalent_wavevectors": 6, "frequency_cm-1": 31, "speed_km_per_s": 3.8, "lifetime_ps": 19, "percent_of_heat": 2.5}, {"branch": 1, "at": "q = (0, 1/11, 1/3)", "equivalent_wavevectors": 6, "frequency_cm-1": 14, "speed_km_per_s": 1.9, "lifetime_ps": 62, "percent_of_heat": 2.1}], "heat_capacity_weighted_anharmonic_linewidth_percent_of_frequency": 2.5, "cubic_forces_at_classical_thermal_displacements_percent_of_harmonic": 20, "four_phonon_percent_of_heat_carrying_phonons_scattering": 9, "tunnelling_percent_of_conductivity": 12}, "structure": {"cell": {"a": 7.167, "c": 19.195}, "sites": [["La", "3a", 0, 0, 0], ["Y", "3a", 0, 0, 0.2009], ["Y", "3a", 0, 0, 0.7089], ["Sc", "3a", 0, 0, 0.5116], ["Se", "9b", 0.0081, 0.3584, 0.7744], ["Se", "9b", 0.055, 0.6898, 0.2715]], "relaxed_in": "r²SCAN+rVV10", "starting_structure": "a calculated one from the Alexandria database"}, "ground_state": {"method": "r²SCAN+rVV10", "program": "dft", "energy_above_hull_meV_per_atom": 90, "magnetic_order": "none"}, "notes_on_the_results": {"notes": ["The conductivity would be 9% higher without four-phonon scattering, and unchanged in the relaxation-time approximation.", "Our own correction for the longest sound waves, which phono3py's mesh samples poorly, gives 13% of the conductivity.", "The grains' walls are taken to scatter every phonon. The conductivity in grains includes 0.20 W/(m K) of tunnelling, which was calculated again with the walls' scattering added to the modes' widths. The values by axis within one grain include tunnelling.", "Tunnelling isn't calculated again for the mean values without four-phonon scattering and with one isotope of each element, but is held at 0.20 W/(m K).", "By the fitted force constants, the lowest optical mode at Γ is 58 cm⁻¹, with 58% of its kinetic energy on Se (47% on Se2 and 11% on Se1), 25% on La and 14% on Y; and the lowest mode of the waves that double the cell, at q = (1/2, 0, 1/2), is 25 cm⁻¹, with 67% of its kinetic energy on Se (49% on Se2 and 18% on Se1), 18% on La and 12% on Y. Under 40 cm⁻¹ the fit can be off by tens of cm⁻¹, and can hide a weak instability. A mode can be low because its atoms are heavy, so these shares needn't show which atom is held most loosely.", "A separate calculation of its harmonic spectrum, by frozen waves, found no imaginary mode at its own wavevectors."]}, "run_times": {"this_property": ["Drawing of randomly displaced supercells: 2 s on 4 vCPUs (AMD EPYC).", "r²SCAN+rVV10 single point, 146 runs: from 7 s (30 atoms, 9 k-points) to 34 s (50 atoms, 9 k-points) on 16 vCPUs (AMD EPYC), summing to 42 min.", "r²SCAN DFPT permittivity and Born charges with their ground state (10 atoms, 4×4×4 k-mesh, further k-points of its own for the field's response): 13 s on 16 vCPUs (AMD EPYC).", "phono3py and FourPhonon, phonon Boltzmann transport with three-phonon scattering and randomly sampled four-phonon processes, after a fit of force constants to given forces (10 atoms, 1,089 three-phonon q-points): 4.0 min on 16 vCPUs (Intel Xeon).", "Together these used 12 vCPU-hours."]}}